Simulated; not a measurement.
{"formula": "V2Cr2C3", "space_group": "C2/m", "property": "Raman spectrum", "method": {"name": "harmonic modes at Γ, from force constants by displacements in r²SCAN", "program": "The DFT code, with our own scripts for the modes and their symmetries", "known_error": "In our tests on 8 metals, half of 23 measured Raman lines were met within 2.1%, but three were 13 to 15% off."}, "notes": ["Only a few kinds of bond are examined in naming a mode's motion, so it may also stretch others.", "The lines' areas aren't calculated.", "Scattering by magnons is left out.", "The k-points can move a metal's low modes far: in our tests a denser mesh raised one by half in one metal, and made a large imaginary one real in another.", "The remaining notes are on the crystal's structure and ground state.", "r²SCAN puts the magnetic metals Cr, Fe and Co too low in energy beside many of their compounds, so one that has been made can seem unstable, most of all where that element is among its competing phases.", "r²SCAN can give a metal moments that are too large, or that the real one lacks, and can choose the wrong order."], "caution": "Some of these results are doubtful; see the notes after them.", "structure": {"cell": {"a": 9.63, "b": 2.913, "c": 5.001, "beta": 101.41}, "sites": [["V", "4i", 0.3754, 0, 0.1123], ["Cr", "4i", 0.1389, 0, 0.3634], ["C", "2a", 0, 0, 0], ["C", "4i", 0.2479, 0, 0.7474]], "relaxed_in": "r²SCAN", "starting_structure": "a calculated one from the Alexandria database"}, "values": {"lines_allowed_by_symmetry": 9, "strongest_line_cm-1": null, "strongest_line_percent_of_area": null, "strongest_line_efficiency_1e-9_per_cm_per_sr": null, "total_efficiency_1e-9_per_cm_per_sr": null, "lines": [{"frequency_cm-1": 205, "symmetry": "Ag", "kinetic_energy_and_motion": "Cr 87%"}, {"frequency_cm-1": 244, "symmetry": "Bg", "kinetic_energy_and_motion": "V 64%, Cr 35%"}, {"frequency_cm-1": 255, "symmetry": "Ag", "kinetic_energy_and_motion": "V 66%, Cr 31%"}, {"frequency_cm-1": 272, "symmetry": "Bg", "kinetic_energy_and_motion": "Cr 60%, V 36%"}, {"frequency_cm-1": 319, "symmetry": "Ag", "kinetic_energy_and_motion": "Cr 54%, V 43%"}, {"frequency_cm-1": 385, "symmetry": "Ag", "kinetic_energy_and_motion": "V 76%, Cr 24%"}, {"frequency_cm-1": 622, "symmetry": "Ag", "kinetic_energy_and_motion": "C 93%; stretches V–C and Cr–C"}, {"frequency_cm-1": 648, "symmetry": "Bg", "kinetic_energy_and_motion": "C 95%; stretches Cr–C and V–C"}, {"frequency_cm-1": 720, "symmetry": "Ag", "kinetic_energy_and_motion": "C 97%; stretches V–C and Cr–C"}], "optical_modes_by_where_symmetry_allows_them": {"Raman": "6Ag + 3Bg", "infrared": "3Au + 6Bu"}}, "ground_state": {"method": "r²SCAN", "program": "dft", "energy_above_hull_meV_per_atom": 37, "magnetic_order": "antiferromagnetic"}, "notes_on_the_results": {"notes": ["In r²SCAN the crystal has no gap, so any laser would be in resonance.", "A separate calculation of its harmonic spectrum, by frozen waves, found no imaginary mode at its own wavevectors."]}, "run_times": {"this_property": ["r²SCAN finite-difference Γ-point phonons with their ground state (7 atoms, 1,280 k-points, spin-polarised): 28 min on 16 vCPUs (Intel Xeon)."]}}